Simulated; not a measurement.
{"formula": "Ba2RhRuO6", "space_group": "C2/m", "property": "relaxed structure and formation energy", "method": {"name": "r²SCAN", "program": "dft", "known_error": "On oxides and halides in our tests, it missed measured formation enthalpies by 0.07 eV per atom and volumes by 1% on average. Its competing phases and elements may have used any of our builds. Put on one zero, their energies agreed within 0.13 meV per atom in nine of ten, but about one magnetic run in fifty ended in another state."}, "notes": ["A learned potential took the relaxation's first steps, and DFT finished it. No distortion of lower symmetry was looked for, except any that an order of spins or orbitals brings, so the crystal may be unstable against one.", "The hull is built from a list of measured and predicted phases of these elements, in the same method. Most of those were relaxed by a learned potential and then loosely by DFT, which in a few left the potential's cell as it was.", "In our tests the cohesive energies of 22 transition metals missed by 0.4 eV per atom on average, and a compound carries its elements' errors in proportion.", "The states at the Fermi level are averaged over about 0.1 eV.", "A label such as O1 counts that element's sites, in the structure's order.", "The formation energy is relative to bcc Ba, fcc Rh, hcp Ru and O₂ molecules.", "Our list of phases has no other structure of this formula, so none was compared.", "Without a U, r²SCAN can turn an insulating oxide or halide with moments into a metal.", "The calculation leaves out spin–orbit coupling, which is strong on Ru, and can change or remove the moments, and with them the order and any gap.", "r²SCAN can give a metal moments that are too large, or that the real one lacks, and can choose the wrong order."], "structure": {"cell": {"a": 9.84, "b": 5.678, "c": 5.701, "beta": 125.38}, "sites": [["Ba", "4i", 0.2502, 0, 0.7501], ["Rh", "2a", 0, 0, 0], ["Ru", "2d", 0, 0.5, 0.5], ["O", "4i", 0.2551, 0, 0.2295], ["O", "8j", 0.0134, 0.2548, 0.2687]], "relaxed_in": "r²SCAN", "before_relaxation": {"source": "a calculated one from the Alexandria database", "space_group": "C2/m", "cell": {"a": 9.978, "b": 5.755, "c": 5.798, "beta": 125.49}, "sites": [["Ba", "4i", 0.2502, 0, 0.7498], ["Rh", "2a", 0, 0, 0], ["Ru", "2d", 0, 0.5, 0.5], ["O", "4i", 0.255, 0, 0.2203], ["O", "8j", 0.0185, 0.2544, 0.2738]]}}, "values": {"formation_energy_eV_per_atom": -1.932, "energy_above_hull_meV_per_atom": 45, "cohesive_energy_eV_per_atom": 5.22, "band_gap_eV": 0.0, "states_at_fermi_level_per_eV_per_atom": 0.1, "unenhanced_sommerfeld_coefficient_mJ_per_K2_per_mol_of_atoms": 0.23, "density_g_per_cm3": 7.35, "volume_Å3_per_atom": 12.99, "magnetic_order": "ferromagnetic", "kind_of_order_is_decided_in_this_method": true, "net_moment_μB_per_formula_unit": 3.0, "dimensions_of_bonding": 3, "is_polar": false, "nearest_neighbours_Å": {"Ru–O": 1.97, "Rh–O": 2.05, "Ba–O": 2.71}, "neighbours": {"Ba": "12 O at 2.71 to 3.00 Å [BaO₁₂ cuboctahedron]", "Rh": "6 O (2 at 2.05 and 4 at 2.06 Å) [RhO₆ octahedron]", "Ru": "6 O at 1.97 Å [RuO₆ octahedron]", "O1": "1 Ru at 1.97 Å, 1 Rh at 2.05 Å (Ru–O–Rh 172°) and 4 Ba (1 at 2.71, 2 at 2.84 and 1 at 3.00 Å)", "O2": "1 Ru at 1.97 Å, 1 Rh at 2.06 Å (Ru–O–Rh 174°) and 4 Ba (2 at 2.77 and 2 at 2.92 Å)"}, "shortest_distances_of_other_pairs_Å": {"Ba–Rh": 3.48, "Ba–Ru": 3.48}, "lowest_mixture_of_other_formulas": [{"formula": "Ba3Rh2RuO9", "space_group": "R3m", "share_of_atoms": 0.75, "formation_energy_eV_per_atom": -1.954, "structure_is_by_analogy": true}, {"formula": "BaRuO3", "space_group": "P6_3/mmc", "share_of_atoms": 0.25, "formation_energy_eV_per_atom": -2.047, "structure_is_from": "the Materials Project"}], "energy_above_that_mixture_meV_per_atom": 45}, "notes_on_the_results": {"notes": ["Through its 12 O, Ba shares faces with 6 Ba, 4 Rh and 4 Ru, and corners with 12 Ba. Through its 6 O, Rh shares faces with 8 Ba, and corners with 6 Ru. Through its 6 O, Ru shares faces with 8 Ba, and corners with 6 Rh.", "It has no gap, as the valence and conduction bands overlap, by at least 0.40 eV."]}, "run_times": {"relaxation_and_ground_state": ["The learned potential PET-MAD, first guess at the structure, which DFT may not use (10 atoms): 14 s on 4 vCPUs (Intel Xeon).", "r²SCAN single point, 6 runs (10 atoms): from 8 s (192 k-points, light settings) to 23 s (6×6×6 k-mesh, spin-polarised, light settings) on 4 vCPUs (Intel Xeon), summing to 95 s.", "r²SCAN single point, 9 runs (spin-polarised, light settings): from 7 s (20 atoms, 96 k-points) to 57 s (40 atoms, 64 k-points) on 16 vCPUs, summing to 2.8 min.", "r²SCAN relaxation, 5 runs (spin-polarised): from 14 s (10 atoms, 720 k-points, 3 steps) to 86 s (20 atoms, 360 k-points, 4 steps) on 16 vCPUs, summing to 2.9 min.", "r²SCAN single point with band energies, 5 runs (10 atoms, 720 k-points, spin-polarised): from 11 s (bands at 15 k-points) to 37 s (bands at 418 k-points) on 16 vCPUs, summing to 94 s.", "Together these used 2.1 vCPU-hours."]}}